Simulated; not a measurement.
{"formula": "Ba2MgWO6", "space_group": "Fm-3m", "property": "point defect", "of": {"defect": "K on Ba's site"}, "method": {"name": "r²SCAN supercell at one k-point, searched from several starting structures in PBEsol, corrected for its size, and set against HSE06's band edges", "program": "VASP 6.6.1, with our DFT code for the band edges and the permittivity, and pydefect 0.10.1 for the correction", "known_error": "Twenty-four acceptors' levels were 0.26 eV from measured ones on average, and mostly too deep, and localised holes were up to 0.8 eV too deep; formation energies were 0.5 eV off for Schottky and Frenkel pairs, nearly all in halides, and a like calculation of neutral oxygen vacancies was 0.8 eV off."}, "notes": ["Charges from +1 to −1 were calculated, in a supercell of 60 atoms whose images lie 9.9 Å apart. There, at one mean-value k-point, away from Γ, VASP relaxed nine defect structures with PBEsol, and then, with r²SCAN, the best at each charge that the defect held. A relaxation stops, often at its first step in the second functional, once it is predicted to gain under 4 meV more in the first or 8 meV in the second, and that gain is counted. One that runs out of steps may have up to 50 meV left. The size correction (after Kumagai and Oba) uses a static permittivity of 21.", "Only the nearest neighbours are listed, so longer bonds may be left out. In such a compound of W, HSE06's gap may be too wide as well as too narrow, and the levels' depths err with it. The edges' error also passes into the formation energies of charged states, and of those with a shallow or localised carrier.", "The remaining notes are on the crystal's structure and ground state.", "In a wide-gap oxide of Ti, V, Nb, Ta, Mo or W, the gap in r²SCAN is typically 0 to 15% below the measured edge of absorption, by our tests."], "caution": "Some of these results are doubtful; see the notes after them.", "values": {"host_band_gap_eV": 4.32, "stable_charges": [0, -1], "further_charges_may_be_stable": true, "transition_levels": [{"charges": "0/-1", "above_valence_band_eV": 0.79, "below_conduction_band_eV": 3.53, "kind": "hole localised at the defect"}], "formation_energy_with_fermi_level_at_valence_band_top_eV": {"+1": 1.7, "0": 1.51, "-1": 2.3}, "formation_energy_with_fermi_level_in_mid_gap_eV": 0.14, "growth_for_these_energies": {"favours_the_defect": "most", "chemical_potentials_from_elements_at_0_K_eV": {"K": -1.78, "Ba": -5.0}, "in_equilibrium_with": ["O₂ gas at 1000 K and 1 bar", "solid MgO from the Materials Project", "solid K₂WO₄ from the Materials Project"]}, "unpaired_electrons": {"0": 1, "-1": 0}, "capture_of_a_carrier": {"charge_before": 0, "captures": "electron", "zero_phonon_line_eV": 3.53, "relaxation_energy_eV": 1.18, "mean_phonon_energy_meV": 49, "huang_rhys_factor": 24.1, "classical_barrier_to_nonradiative_capture_eV": 1.17, "emission_peak_if_radiative_eV": 2.35, "emission_width_at_300_K_eV": 0.66}}, "structure": {"cell": {"a": 8.113}, "sites": [["Ba", "8c", 0.25, 0.25, 0.25], ["Mg", "4a", 0, 0, 0], ["W", "4b", 0.5, 0.5, 0.5], ["O", "24e", 0.262, 0, 0]], "relaxed_in": "r²SCAN", "starting_structure": "a measured one from the Crystallography Open Database"}, "ground_state": {"method": "r²SCAN", "program": "our DFT code", "energy_above_hull_meV_per_atom": 0, "magnetic_order": "none"}, "notes_on_the_results": {"notes": ["Aligned by the mean electrostatic potential, HSE06's valence-band top lies 0.75 eV below r²SCAN's, and its conduction-band bottom 0.36 eV above r²SCAN's, whose gap is 3.21 eV with the supercell's settings. These values leave out spin–orbit coupling, which narrows the ground state's gap by 0.03 eV. Unless it is said below, a deep level stays put while those edges move, so its depth changes by that edge's shift.", "At the level (0/−1) the hole is localised on a single O (one with 3 Ba, 1 K, 1 Mg and 1 W neighbours). Its energy is taken from the orbital that it empties, in the distorted cell with that orbital filled, since r²SCAN would spread it out, and moves with the valence-band top from r²SCAN to HSE06. It isn't known whether the defect can turn positive, since no starting structure put a second hole into the first one's distortion.", "At a charge of −1, it has 12 O at 2.90 Å, 4 Mg at 3.49 Å and 4 W at 3.49 Å, where Ba had 12 O at 2.87 Å, 4 Mg at 3.51 Å and 4 W at 3.51 Å. At a charge of 0 the defect has the localised hole. 71% of its orbital is on one O, with 7% on another O nearby. The first O's bond to W, of 1.92 Å, lengthens by 0.21 Å, its bond to Mg, of 2.11 Å, hardly changes, its 3 bonds to Ba, of 2.85 Å, lengthen by between 0.01 and 0.09 Å, and its bond to K, of 2.90 Å, shortens by 0.01 Å.", "At a charge of +1 it or the atoms near it can rearrange, but the best such structure that was found misses being stable by 0.19 eV where it comes nearest: it has 12 O at 2.58 to 3.15 Å, where Ba had 12 O at 2.87 Å, and one O atom has moved 0.8 Å towards the defect's site, and two O have formed a bond of 1.54 Å.", "At a charge of 0 the defect can capture an electron from the conduction-band bottom, which frees 3.53 eV. The atoms then move, by 2.8 amu^½ Å in mass-weighted distance, and give 1.18 eV to phonons, so the emission peaks at 2.35 eV. Of that relaxation, 0.39 eV is the correction for the cell's size, mostly for the ions' polarisation beyond it. The motion and its forces are only those within the cell. By the forces that set off that motion, the phonons' mean energy is 49 meV, and so the Huang–Rhys factor is 24. That makes the band 0.57 eV wide at half its height in the cold, and 0.66 eV at 300 K. The two states' parabolas cross 1.2 eV up, which is the classical barrier to capture without light. Any error in HSE06's gap passes into these energies. Stiff modes rule the phonons' mean energy, so the Huang–Rhys factor is a lower bound. The electron is taken from its band's edge, though by this method it first traps itself in this crystal, by 0.35 eV, which would lower the zero-phonon line by as much. In our tests in GaN, this method's emission peaks were 0.15 to 0.9 eV too low.", "By this method a hole also traps itself in the perfect crystal, by 0.46 eV, so no more than the rest of its depth binds it to the defect.", "O₂ is taken as no richer than at 1000 K and 1 bar, and all else is at 0 K. With the Fermi level less than 2.02 eV below the conduction-band bottom its energy is below zero, so it would form until it had pushed the Fermi level back."]}, "run_times": {"this_property": ["Our DFT code, HSE06 single point (10 atoms, 4×4×4 k-mesh): 11 s on 16 vCPUs (AMD EPYC).", "Our DFT code, r²SCAN single point with band energies (10 atoms, 5×5×5 k-mesh, bands at 4 k-points): 7 s on 4 vCPUs (Intel Xeon Platinum 8488C).", "Our DFT code, r²SCAN DFPT Γ-point phonons, permittivity and Born charges with their ground state (10 atoms, 4×4×4 k-mesh, further k-points of its own for the field's response): 27 s on 4 vCPUs (AMD EPYC).", "pydefect, finite-size charge corrections, 14 runs: 2 to 4 s each on 4 vCPUs (AMD EPYC), summing to 38 s.", "Its runs, timed or not, include those on the perfect crystal, and any on an element, but not those behind its hull of competing phases."]}}